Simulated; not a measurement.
{"formula": "FeNi", "space_group": "P6_3/mmc", "property": "band gap", "method": {"name": "HSE06, without phonons or spin–orbit coupling", "program": "dft", "known_error": "In our tests HSE06 closed several narrow gaps, of up to 0.3 eV, and an optical one of 0.75 eV. A zero can also be false where the real crystal has a lower symmetry."}, "notes": ["The remaining notes are on the crystal's structure and ground state.", "r²SCAN puts the magnetic metals Cr, Fe and Co too low in energy beside many of their compounds, so one that has been made can seem unstable, most of all where that element is among its competing phases.", "r²SCAN can give a metal moments that are too large, or that the real one lacks, and can choose the wrong order."], "caution": "The crystal's structure or ground state is in some doubt; see the notes after the results.", "structure": {"cell": {"a": 2.515, "c": 8.183}, "sites": [["Fe", "2a", 0, 0, 0], ["Ni", "2c", "1/3", "2/3", 0.25]], "relaxed_in": "r²SCAN", "starting_structure": "a calculated one from the Alexandria database"}, "values": {"band_gap_eV": 0.0}, "ground_state": {"method": "r²SCAN", "program": "dft", "energy_above_hull_meV_per_atom": 116, "band_gap_eV": 0.0, "magnetic_order": "ferromagnetic"}, "notes_on_the_results": {"notes": ["Neither spin has a gap at the Fermi level in HSE06.", "The remaining notes are on the crystal's structure and ground state.", "The crystal lies 116 meV per atom above another structure of this formula, a measured one (COD 9010017) in space group P4/mmm."]}, "run_times": {"this_property": ["HSE06 single point with band energies (4 atoms, 484 k-points, bands at 9 k-points, spin-polarised): 21 s on 16 vCPUs (AMD EPYC).", "HSE06 single point (4 atoms, 484 k-points, spin-polarised): 14 s on 16 vCPUs (Intel Xeon).", "Together these used 9.3 vCPU-minutes."]}}